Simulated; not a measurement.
{"formula": "TlBaClF4", "space_group": "C2/m", "property": "effective masses", "method": {"name": "r²SCAN without spin–orbit coupling or phonons, as the bare bands' conductivity masses, averaged over each edge's carriers at 300 K", "program": "The DFT code and BoltzTraP2 26.3.1", "known_error": "We have no test on bands as narrow as its holes', whose masses depend strongly on the functional, and whose real carriers often hop as small polarons, while in our tests the electrons' masses of 12 semiconductors were 8% off HSE06's."}, "notes": ["A carrier's mass is the harmonic mean over directions.", "The distance to the next band is the least at one k-point, among the states within 0.1 eV of the edge.", "A density-of-states mass gives the effective density of states at 300 K, and can lie under the conductivity mass where a band isn't parabolic.", "Values are capped at 50 mₑ. A heavier mass is only rough, and the interpolation's noise can make it far too light.", "The remaining notes are on the crystal's structure and ground state.", "The gap of a halide in r²SCAN is typically 25 to 35% too narrow, by our tests."], "values": {"electron_mass_mₑ": 1.1, "electron_masses_by_direction_mₑ": {"at 12° from [101]": 0.87, "along b": 1.2, "at 11° from [10−1]": 1.2}, "electron_density_of_states_mass_mₑ": 1.0, "effective_density_of_conduction_states_at_300_K_per_cm3": 2.6e+19, "conduction_bottom_at": "Γ", "distance_to_the_next_conduction_band_eV": 0.65, "hole_mass_mₑ": 33, "hole_masses_by_direction_mₑ": {"along a": 14, "along b": "over 50", "normal to the ab plane": "over 50"}, "hole_density_of_states_mass_mₑ": 16, "effective_density_of_valence_states_at_300_K_per_cm3": 1.7e+21, "valence_top_at": "Γ", "distance_to_the_next_valence_band_eV": 0.15}, "structure": {"cell": {"a": 11.786, "b": 7.747, "c": 7.934, "beta": 108.01}, "sites": [["Tl", "4i", 0.2382, 0, 0.1431], ["Ba", "4i", 0.4012, 0, 0.7067], ["Cl", "4i", 0.1053, 0, 0.8446], ["F", "4i", 0.3906, 0, 0.0362], ["F", "4i", 0.3947, 0, 0.3721], ["F", "8j", 0.1867, 0.206, 0.2815]], "relaxed_in": "r²SCAN", "starting_structure": "a calculated one from the Alexandria database"}, "ground_state": {"method": "r²SCAN", "program": "dft", "energy_above_hull_meV_per_atom": 116, "magnetic_order": "none"}, "notes_on_the_results": {"notes": ["Holes, whose edge lies at Γ: 13.9 mₑ along a, 54 along b and 540 normal to the ab plane, with a harmonic mean of 32.5. Their density-of-states mass, with all bands and valleys, is 16.5 mₑ. At the edge's own wavevector, the next band lies 0.19 eV lower. Among the states within 0.1 eV of the edge, that vertical distance falls to about 0.15 eV."]}, "run_times": {"this_property": ["r²SCAN single point with band energies, 5 runs (14 atoms, 24 k-points): from 5 s (bands at 55 k-points) to 11 s (bands at 320 k-points) on 16 vCPUs (AMD EPYC), summing to 42 s.", "BoltzTraP2, band interpolation and Boltzmann transport (14 atoms, 6 bands, 271 irreducible k-points): 5 s on 4 vCPUs (Intel Xeon).", "Together these used 12 vCPU-minutes."]}}